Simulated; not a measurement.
{"formula": "MnSb3(PO4)6", "space_group": "P1", "property": "piezoelectric response", "method": {"name": "r²SCAN+U (U = 1.7 eV on Mn), from the Berry phases and stresses of strained cells, the Born charges and the vibrations at Γ, at 0 K, with those charges from Berry phases, and with the electronic permittivity in HSE06, in its magnetic order", "program": "dft", "known_error": "In our tests of r²SCAN on three crystals like wurtzite, d₃₃ was 2 to 20% from the measured one, and a soft crystal's coefficients, or those whose electrons' and atoms' parts largely cancel, can be much further off; none of those tests was on a magnet."}, "notes": ["Perturbation theory here doesn't take r²SCAN with spin, so the electronic permittivity, on which k² and g rest in part, is HSE06's. In our tests HSE06's electronic permittivity was 5% below the measured one in MnO, and 7 to 25% below PBEsol+U's in four oxides.", "The coefficients are the independent ones of one domain, in Voigt's notation, with x along a and y in the plane of a and b. e is for a held strain, and d for a free crystal. Both change sign in the inverted crystal.", "The values leave out spin–orbit coupling.", "The remaining notes are on the crystal's structure and ground state.", "In our tests on oxides, the gap in r²SCAN with a U missed measured ones by 0.5 eV on average, and was about as often too wide as too narrow.", "r²SCAN+U can choose the wrong magnetic order, or give one to a crystal that really has none.", "With a U, an order of the d orbitals can distort a crystal far more than it really does."], "caution": "The crystal's structure or ground state is in some doubt; see the notes after the results.", "structure": {"cell": {"a": 8.253, "b": 8.299, "c": 8.8, "alpha": 62.09, "beta": 89.97, "gamma": 60.62}, "sites": [["Mn", "1a", 0, 0, 0], ["Sb", "1a", 0.2098, 0.5802, 0.6294], ["Sb", "1a", 0.4932, 0.0098, 0.4859], ["Sb", "1a", 0.7017, 0.5938, 0.1119], ["P", "1a", 0.0991, 0.0843, 0.2974], ["P", "1a", 0.3153, 0.0802, 0.8133], ["P", "1a", 0.386, 0.5055, 0.3069], ["P", "1a", 0.5989, 0.514, 0.8068], ["P", "1a", 0.8166, 0.8005, 0.3028], ["P", "1a", 0.8922, 0.7933, 0.813], ["O", "1a", 0.0935, 0.672, 0.7904], ["O", "1a", 0.1304, 0.0386, 0.1496], ["O", "1a", 0.1377, 0.885, 0.4779], ["O", "1a", 0.1758, 0.0106, 0.8551], ["O", "1a", 0.195, 0.6576, 0.1671], ["O", "1a", 0.2357, 0.3023, 0.7931], ["O", "1a", 0.2398, 0.147, 0.3253], ["O", "1a", 0.3453, 0.111, 0.6306], ["O", "1a", 0.3734, 0.479, 0.4925], ["O", "1a", 0.4565, 0.448, 0.7944], ["O", "1a", 0.4884, 0.2739, 0.3373], ["O", "1a", 0.5164, 0.917, 0.9602], ["O", "1a", 0.5233, 0.7293, 0.6225], ["O", "1a", 0.5355, 0.5711, 0.2669], ["O", "1a", 0.559, 0.5715, 0.954], ["O", "1a", 0.6146, 0.9125, 0.329], ["O", "1a", 0.7393, 0.904, 0.637], ["O", "1a", 0.8039, 0.3441, 0.8451], ["O", "1a", 0.835, 0.6287, 0.2656], ["O", "1a", 0.836, 0.9745, 0.1563], ["O", "1a", 0.8671, 0.9613, 0.8509], ["O", "1a", 0.8787, 0.6087, 0.9656], ["O", "1a", 0.8901, 0.2734, 0.2588], ["O", "1a", 0.9721, 0.6595, 0.4864]], "relaxed_in": "r²SCAN+U (U = 1.7 eV on Mn)", "starting_structure": "a calculated one from the Alexandria database"}, "values": {"largest_longitudinal_e_C_per_m2": 0.14, "largest_longitudinal_d_pC_per_N": 3.1, "largest_shear_d_pC_per_N": 6.9, "size_of_hydrostatic_d_pC_per_N": 0.4, "largest_longitudinal_g_mV_m_per_N": 52.7, "largest_thickness_coupling_k2_percent": 0.3, "largest_shear_thickness_coupling_k2_percent": 1.4, "largest_clamped_film_e31f_C_per_m2": 0.31, "largest_harvesting_figure_GPa": 1.6, "e_C_per_m2": {"e11": -0.08, "e12": 0.07, "e13": 0.01, "e14": 0.09, "e15": 0.12, "e16": 0.06, "e21": 0.03, "e22": -0.01, "e23": 0.04, "e24": -0.09, "e25": -0.08, "e26": -0.02, "e31": 0.0, "e32": -0.01, "e33": -0.05, "e34": -0.07, "e35": 0.03, "e36": 0.02}, "d_pC_per_N": {"d11": -1.7, "d12": 1.4, "d13": 0.1, "d14": 2.8, "d15": 4.5, "d16": 2.8, "d21": 0.7, "d22": -0.8, "d23": 0.4, "d24": -2.3, "d25": -2.9, "d26": -1.3, "d31": 0.3, "d32": 0.1, "d33": -0.5, "d34": -1.2, "d35": 0.7, "d36": 0.4}}, "ground_state": {"method": "r²SCAN+U", "program": "dft", "energy_above_hull_meV_per_atom": 0, "magnetic_order": "ferromagnetic", "kind_of_order_is_decided_in_this_method": false}, "notes_on_the_results": {"notes": ["Elastic constants, with the atoms free and no field: C₁₁ = 130, C₁₂ = 27.1, C₁₃ = 53.4, C₂₂ = 129, C₂₃ = 55.1, C₃₃ = 119, C₄₄ = 55.5, C₅₅ = 35.2 and C₆₆ = 43.7 GPa, among others.", "The longitudinal e is largest in size along (x, y, z) = (−0.94, 0.20, 0.29), at +0.14 C/m². Of that, +0.01 comes from the electrons with the atoms held, and +0.13 from the atoms' shifts, to which the vibration at 237 cm⁻¹ (79% O and 12% Sb, by kinetic energy) gives +0.12.", "A plate's most nearly longitudinal thickness vibration has a coupling k² of up to 0.3%, with the plate's normal along (x, y, z) = (−0.93, 0.25, 0.27). Along it, the static permittivity with the cell held is 6.5, and the stiffness against stretching is 119 GPa. A shear thickness vibration's k² is up to 1.4%, with the normal along (x, y, z) = (0.98, 0.08, 0.19). Its motion is along (x, y, z) = (−0.25, 0.54, 0.80), with an e of 0.15 C/m² in size and a stiffness at zero field of 26.8 GPa. The static permittivity along that normal is 6.4.", "In a film that its substrate holds in the plane, the transverse coefficient e₃₁,f, which is the charge on its faces for a stretch in the plane, is up to 0.31 C/m² in size, with the film's normal along (x, y, z) = (−0.91, 0.38, 0.18). With that normal, e₃₁,f is −0.31 C/m² for a stretch along (x, y, z) = (0.40, 0.66, 0.64), against +0.09 for one across that. Of the −0.31, −0.02 comes from the electrons with the atoms held, and −0.29 from the atoms' shifts, to which the vibration at 237 cm⁻¹ (79% O and 12% Sb, by kinetic energy) gives −0.16. The harvesting figure e₃₁,f²/ε is up to 1.6 GPa, with the normal along (x, y, z) = (−0.91, 0.38, 0.17), where the film's relative permittivity is 6.5.", "In size, the largest longitudinal d is 3.1 pC/N, along (x, y, z) = (−0.92, 0.24, 0.32). The largest voltage coefficient g of a plate with electrodes on its faces, which is d over the free crystal's permittivity, both along its normal, is 52.7 mV m/N, along (x, y, z) = (−0.92, 0.24, 0.32). The largest shear coefficient of any cut is 6.9 pC/N in size, with the field along (x, y, z) = (0.68, −0.68, 0.27), and the shear in the plane normal to the field. The hydrostatic coefficient, which is the polarisation that an equal pressure on all sides gives, is 0.4 pC/N in size.", "For comparison, the crystal was relaxed again and calculated wholly in PBEsol, with a U of 3.9 eV on Mn. Its volume there is 0.8% larger. Its gap on the k-mesh is then 1.41 eV. That gives a largest longitudinal e of 0.12 C/m² and d of 1.4 pC/N. That relaxation, and any run in PBEsol with phonons or Berry phases, count in this record's times, but not in its values.", "The remaining notes are on the crystal's structure and ground state.", "The crystal's relaxation began in space group R3 with 34 atoms in the primitive cell, and didn't keep that symmetry.", "The magnetic order is undecided, since the lowest states are too close to rank with confidence. The spins lie 8.3 Å or more apart and hardly couple, so they would be paramagnetic at all but the lowest temperatures."]}, "run_times": {"this_property": ["r²SCAN+U finite-difference Γ-point phonons with their ground state (34 atoms, 60 k-points, spin-polarised): 1.9 h on 16 vCPUs (Intel Xeon).", "r²SCAN+U single point with Berry-phase polarisation, 218 runs (34 atoms, spin-polarised): from 41 s (4×4×4 k-mesh) to 4.2 min (5×5×5 k-mesh) on 16 vCPUs, summing to 7.2 h.", "HSE06 single point (34 atoms, 3×3×3 k-mesh, spin-polarised): 22 min on 16 vCPUs (Intel Xeon).", "HSE06 DFPT permittivity and Born charges with their ground state (34 atoms, 3×3×3 k-mesh, further k-points of its own for the field's response, spin-polarised): 23 min on 32 vCPUs (Intel Xeon).", "PBEsol+U single point, 2 runs (34 atoms, 3×3×3 k-mesh, spin-polarised): 23 s each on 16 vCPUs (Intel Xeon).", "PBEsol+U search for the lowest filling of the orbitals (34 atoms, 8 k-points, spin-polarised, light settings): 32 s on 4 vCPUs (Intel Xeon).", "PBEsol+U relaxation, 2 runs (34 atoms, spin-polarised): 59 s (3×3×3 k-mesh, 9 steps) and 1.9 min (108 k-points, 2 steps) on 16 vCPUs.", "PBEsol+U single point with band energies, 3 runs (34 atoms, 108 k-points, spin-polarised): from 1.8 min (bands at 30 k-points) to 2.9 min (bands at 119 k-points) on 16 vCPUs (Intel Xeon), summing to 6.5 min.", "PBEsol+U DFPT Γ-point phonons, permittivity and Born charges with their ground state (34 atoms, 60 k-points, further k-points of its own for the field's response, spin-polarised): 26 min on 16 vCPUs (Intel Xeon).", "PBEsol+U single point with Berry-phase polarisation, 13 runs (34 atoms, 4×4×4 k-mesh, spin-polarised): 42 to 76 s each on 16 vCPUs (Intel Xeon), summing to 12 min.", "Together these used 176 vCPU-hours."]}}